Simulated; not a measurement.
{"formula": "CsRb2SiF7", "space_group": "P4/mbm", "property": "refractive index and optical absorption", "method": {"name": "r²SCAN by independent particles, moved to HSE06's gap, without excitons, local fields, phonons or spin–orbit coupling", "program": "dft", "known_error": "In our tests on 54 crystals with direct gaps over 1.2 eV, it missed the refractive index measured below the gap by 3% on average, while Abbe numbers were about a quarter too high, and absorption near the edge was often only half the measured."}, "notes": ["The onsets rest on HSE06's gap, which is too narrow in such halides, and leave out excitons, which lower a real edge and so take back part of that error. In our tests on five, that gap lay from 1.5 eV under the measured edge of absorption to 0.3 above it.", "The remaining notes are on the crystal's structure and ground state.", "The gap of a halide in r²SCAN is typically 25 to 35% too narrow, by our tests."], "values": {"refractive_index_at_long_wavelengths": 1.45, "electronic_permittivity": 2.09, "refractive_index_at_589_nm": 1.45, "refractive_index_at_589_nm_by_polarisation": {"across c": 1.45, "along c": 1.46}, "birefringence_at_long_wavelengths": 0.006, "birefringence_at_589_nm": 0.007, "abbe_number": 110, "onset_of_direct_absorption_at_1_per_μm_eV": 8.17, "onset_above_band_gap_eV": 0.38, "onset_of_direct_absorption_at_10_per_μm_eV": 10.1, "direct_absorption_at_589_nm_per_μm": 0, "efficiency_of_an_ideal_solar_cell_0.5_μm_thick_by_direct_absorption_percent": 0.0}, "structure": {"cell": {"a": 8.031, "c": 5.859}, "sites": [["Cs", "2a", 0, 0, 0], ["Rb", "4h", 0.1935, 0.6935, 0.5], ["Si", "2d", 0, 0.5, 0], ["F", "2b", 0, 0, 0.5], ["F", "4g", 0.1488, 0.6488, 0], ["F", "8k", 0.3948, 0.8948, 0.2068]], "relaxed_in": "r²SCAN", "starting_structure": "a measured one from the Crystallography Open Database"}, "ground_state": {"method": "r²SCAN", "program": "dft", "energy_above_hull_meV_per_atom": 0, "magnetic_order": "none"}, "notes_on_the_results": {"notes": ["Every transition is moved up by 1.17 eV, which makes the least direct gap 7.80 eV, as in HSE06. That is also its band gap.", "The transition across r²SCAN's least direct gap, at Γ, is weak: its Kane energy 2|p|²/m is 0.52 eV, as a mean over polarisations (0.00 across c and 1.6 along c). That is summed over the 2 transitions within about 0.03 eV of the lowest. The first transition at that point whose mean Kane energy is 1 eV or more lies 2.27 eV higher.", "Direct absorption that is under 1 per μm, but can still matter in a thick piece, begins at the least direct gap of 7.80 eV.", "Some polarisation reaches 1 per μm at 7.90 eV, and at 8.28 eV all of them do, a spread of 0.38 eV. By axis, it is first reached at 8.28 eV across c and 7.90 eV along c.", "Up to 15 eV, the mean ε₂, smoothed, has a peak of 1.6 at 12.6 eV."]}, "run_times": {"this_property": ["HSE06 single point (22 atoms, 16 k-points): 14 s on 16 vCPUs (AMD EPYC).", "r²SCAN single point with independent-particle optics, 2 runs (22 atoms, 48 k-points): 26 s (1 k-point for the optics, 56 empty bands) and 15 min (87 empty bands) on 4 vCPUs (AMD EPYC).", "Together these used 66 vCPU-minutes."]}}